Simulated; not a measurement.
{"formula": "CaNi8In3", "space_group": "R3m", "property": "electric field gradients and quadrupole couplings", "method": {"name": "r²SCAN", "program": "our DFT code", "known_error": "In our tests on 74 crystals, none a known magnet or with a U, 83 quadrupole couplings lay typically 10% from the measured ones, but small ones can be far off, and in four salts with nearly degenerate d orbitals Fe's Mössbauer splittings were mostly 1.6 to 3 times too large."}, "notes": ["The gradients are for atoms at rest. Vzz is the tensor's principal value of largest size. A coupling is the size of eQVzz/h, for the isotope's tabulated quadrupole moment Q (Stone, IAEA, INDC(NDS)-0833, 2021). A site's number counts its element's sites in the structure's order.", "Spin–orbit coupling is left out, which can move the gradients at and beside In. In our tests it moved some heavy elements' by next to nothing, and Bi's in Bi₂Se₃ by over half.", "The gradient at Ni1, Ni2, Ni3 and Ni4 is less sure than the known error says. In our repeats of gradients over 0.3 × 10²¹ V/m² that passed our other checks, our DFT code's and VASP's sizes differed by over a quarter at 17 of 48 sites of Ni and 12 of 44 of Ir, against 4% of all others.", "The gradients are those of the magnetic state, whose order, uneven filling of the orbitals or slight distortion can give a site a gradient or an asymmetry that the structure's symmetry forbids. Where it makes a site's atoms differ, the largest is given. An NQR line leaves out the hyperfine field of that order, which would split it."], "caution": "Some of these results are doubtful; see the notes after them.", "structure": {"cell": {"a": 4.894, "c": 24.122}, "sites": [["Ca", "3a", 0, 0, 0], ["Ni", "3a", 0, 0, 0.1872], ["Ni", "3a", 0, 0, 0.6877], ["Ni", "9b", 0.1645, 0.8355, 0.7724], ["Ni", "9b", 0.1677, 0.8323, 0.2685], ["In", "3a", 0, 0, 0.3756], ["In", "3a", 0, 0, 0.4995], ["In", "3a", 0, 0, 0.8751]], "relaxed_in": "r²SCAN", "starting_structure": "a calculated one from the Alexandria database"}, "values": {"sites": {"Ca": {"Vzz_1e21_V_per_m2": -0.46, "asymmetry": 0.0, "isotope": "43Ca", "quadrupole_coupling_size_MHz": 0.45, "highest_NQR_line_MHz": 0.096}, "Ni1": {"Vzz_1e21_V_per_m2": -3.42, "asymmetry": 0.0, "isotope": "61Ni", "quadrupole_coupling_size_MHz": 13.4, "highest_NQR_line_MHz": 6.69}, "Ni2": {"Vzz_1e21_V_per_m2": -3.18, "asymmetry": 0.0, "isotope": "61Ni", "quadrupole_coupling_size_MHz": 12.5, "highest_NQR_line_MHz": 6.23}, "Ni3": {"Vzz_1e21_V_per_m2": -3.71, "asymmetry": 0.16, "isotope": "61Ni", "quadrupole_coupling_size_MHz": 14.5, "highest_NQR_line_MHz": 7.3}, "Ni4": {"Vzz_1e21_V_per_m2": -3.19, "asymmetry": 0.04, "isotope": "61Ni", "quadrupole_coupling_size_MHz": 12.5, "highest_NQR_line_MHz": 6.24}, "In1": {"Vzz_1e21_V_per_m2": 2.36, "asymmetry": 0.0, "Vzz_axis": "along c (towards a neighbouring In)", "isotope": "115In", "quadrupole_coupling_size_MHz": 44.0, "highest_NQR_line_MHz": 7.34}, "In2": {"Vzz_1e21_V_per_m2": 0.65, "asymmetry": 0.0, "Vzz_axis": "along c (towards a neighbouring In)", "isotope": "115In", "quadrupole_coupling_size_MHz": 12.2, "highest_NQR_line_MHz": 2.03}, "In3": {"Vzz_1e21_V_per_m2": -2.22, "asymmetry": 0.0, "Vzz_axis": "along c (towards a neighbouring Ca)", "isotope": "115In", "quadrupole_coupling_size_MHz": 41.4, "highest_NQR_line_MHz": 6.89}}}, "ground_state": {"method": "r²SCAN", "program": "our DFT code", "energy_above_hull_meV_per_atom": 97, "magnetic_order": "antiferromagnetic", "kind_of_order_is_decided_in_this_method": false}, "notes_on_the_results": {"notes": ["By Löwdin's projections, In1's p orbital along the axis of Vzz holds 0.78 electrons, and the two across it 0.82 each on average; In2's p orbital along the axis of Vzz holds 0.77 electrons, and the two across it 0.79 each on average; In3's p orbital along the axis of Vzz holds 0.84 electrons, and the two across it 0.79 each on average. These counts move charge from anions to cations, so they compare only between sites with like neighbours, and to about 0.03 electron. In our tests an imbalance of under 0.2 electron followed the gradient poorly.", "At Ca, Ni1, Ni2, Ni3 and Ni4, a coarser mesh of k-points may change the gradient by up to a quarter, or by 0.04 × 10²¹ V/m² where it is small.", "The remaining notes are on the crystal's structure and ground state.", "The magnetic order is undecided, since the lowest states are too close to rank with confidence. DFT often gives a metal weak moments that the real one lacks, so this one's may not be real."]}, "run_times": {"this_property": ["Our DFT code, r²SCAN single point with electric field gradients, 2 runs (24 atoms, spin-polarised): 2.2 min (675 k-points) and 2.5 min (289 k-points) on 16 vCPUs.", "Our DFT code, r²SCAN single point (24 atoms, 289 k-points, spin-polarised): 87 s on 16 vCPUs (AMD EPYC).", "Together these used 99 vCPU-minutes."]}}